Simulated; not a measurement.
{"formula": "Co2B", "space_group": "I4/mcm", "property": "thermal expansion", "method": {"name": "the quasi-harmonic approximation to first order (Grüneisen's relation), by finite displacements in r²SCAN", "program": "The DFT code for the forces and stresses, with our own scripts for the phonons and their sums", "known_error": "In our test of r²SCAN on 24 metals, mostly elements, the mean coefficient near 300 K was typically 10% from the measured one, and nine in ten were within 27%, while along an axis r²SCAN and PBEsol differed by up to 7 × 10⁻⁶/K in seven metals, and by 17 in a layered one."}, "notes": ["The phonons are frozen waves at 2 special wavevectors, in supercells of up to 12 atoms, with the crystal pulled and pushed by up to 0.8%.", "The wavevectors were chosen by the learned potential PET-OMat, which gives 9.4 × 10⁻⁶/K for the mean coefficient, on a structure that the potential relaxed and DFT didn't. In our tests such a set typically missed a denser one's mean coefficient by 1%, and one time in ten by 4%, and an axis by three times as much.", "The modes and the stiffness are kept as at 0 K, so above 300 K a real crystal's coefficient usually rises further than these do.", "The full quasi-harmonic approximation, which lets the crystal soften as it swells, is no surer than the first order. Here it takes each frequency as a straight line in the strain, which raised its value by 1 to 8% in our test on seven cubic crystals.", "In our test, a finer set of wavevectors typically moved the Grüneisen parameter of a group of modes by under 0.1, but by up to 0.4, and its mean frequency by up to 6%.", "In a metal the axes are much less sure than their mean.", "Left out are defects, melting and other changes of phase, and any anharmonicity beyond the modes' shift with strain.", "The spins are held in their order of 0 K at every temperature, so the change of volume as that order is lost, as in Invar, is left out too, as is their heat capacity.", "Heat's excitation of an ion's low-lying d or f levels isn't calculated, so where such levels are unequally filled the axes can be far off.", "In our test of r²SCAN on magnetic metals, the mean coefficient was 1% too high for Fe, 18% too high for Co, 19% too low for Ni (against values from memory), and 2.4 times the measured one for Cr, which is near its Néel point.", "The electrons are smeared by 0.25 eV, which weakens any anomaly that comes from the Fermi surface.", "A mean coefficient is over the directions, and at one temperature unless a range is named. The bulk moduli are Reuss's bound. Those at 0 and 300 K are the static lattice's at those temperatures' volumes, so they have only the softening that comes from swelling. The modes are grouped by frequency, and their Grüneisen parameters are weighted by heat capacity. Those, the thermal pressures and any compliances are at the volume of 0 K with zero-point motion, and the mean coefficient is the thermal pressure over three times the modulus there.", "The remaining notes are on the crystal's structure and ground state.", "r²SCAN puts the magnetic metals Cr, Fe and Co too low in energy beside many of their compounds, so one that has been made can seem unstable, most of all where that element is among its competing phases.", "r²SCAN can give a metal moments that are too large, or that the real one lacks, and can choose the wrong order."], "caution": "Some of these results are doubtful; see the notes after them.", "structure": {"cell": {"a": 4.925, "c": 4.256}, "sites": [["Co", "8h", 0.1688, 0.6688, 0], ["B", "4a", 0, 0, 0.25]], "relaxed_in": "r²SCAN", "starting_structure": "a measured one from the Crystallography Open Database"}, "values": {"mean_linear_expansion_at_300_K_1e-6_per_K": 9.5, "expansion_by_axis_at_300_K_1e-6_per_K": {"a": 13.9, "b": 13.9, "c": 0.8}, "thermal_pressure_by_axis_at_300_K_MPa_per_K": {"a": 9.0, "b": 9.0, "c": 5.7}, "compliances_at_0_K_per_TPa": {"S11 + S12": 2.32, "S13": -1.24, "S33": 4.04}, "mean_linear_expansion_by_temperature_1e-6_per_K": {"100 K": 4.1, "200 K": 7.9, "300 K": 9.5, "400 K": 10.2, "500 K": 10.6, "700 K": 10.9, "1000 K": 11.1, "1300 K": null}, "mean_linear_expansion_from_300_to_1000_K_1e-6_per_K": 10.7, "fully_quasi_harmonic_expansion_at_300_K_1e-6_per_K": 10.1, "electrons_part_of_expansion_1e-6_per_K": -0.1, "mean_gruneisen_parameter_at_300_K": 1.91, "mean_frequency_by_third_of_the_modes_cm-1": {"lowest": 174, "middle": 268, "highest": 487}, "gruneisen_parameter_by_third_of_the_modes": {"lowest": 2.2, "middle": 1.7, "highest": 2.0}, "part_of_mean_expansion_by_third_of_the_modes_1e-6_per_K": {"lowest": 4.1, "middle": 2.9, "highest": 2.6}, "thermal_pressure_at_300_K_MPa_per_K": 7.7, "zero_point_swelling_percent_of_volume": 0.74, "volume_at_300_K_Å3_per_atom": 8.71, "density_at_300_K_g_per_cm3": 8.18, "static_bulk_modulus_GPa": 277, "bulk_modulus_at_0_K_GPa": 269, "bulk_modulus_at_300_K_GPa": 264, "heat_capacity_at_constant_pressure_at_300_K_J_per_K_mol_atoms": 21.2, "specific_heat_at_300_K_J_per_g_K": 0.495, "electrons_part_of_heat_capacity_J_per_K_mol_atoms": 0.4}, "measured": ["Measured: density 8100 kg/m³.", "Measured: density 8.05 g/cm³ (tetragonal).", "Measured: density 8100 kg/m³, or 8.1 g/cm³.", "Measured: heat capacity 58.98 J/(mol K), or 19.66 J/(K·mol of atoms) (298 K).", "Measured: heat capacity 58.98 J/(mol K) (298 K).", "Measured: volume 8.85 Å³/atom (diffraction)."], "ground_state": {"method": "r²SCAN", "program": "dft", "energy_above_hull_meV_per_atom": 9, "magnetic_order": "ferromagnetic"}, "notes_on_the_results": {"notes": ["By 1300 K its length along an axis has changed by over 1.7%, beyond which this first-order theory isn't trusted. At face value, and if the crystal stays solid, its mean coefficient is 11.1 × 10⁻⁶/K at 1300 K, which isn't counted as a result.", "No mode at these wavevectors has a negative Grüneisen parameter.", "In DFT the crystal passes our test of stability at the wavevectors that give these numbers, near the volume that zero-point motion gives it. It is stable throughout the zone in the learned potential PET-OMat, on a structure that the potential relaxed and DFT didn't.", "A separate calculation of its harmonic spectrum, by frozen waves, found no imaginary mode at its own wavevectors."]}, "run_times": {"this_property": ["The learned potential PET-OMat, relaxation, and quasi-harmonic phonons in supercells (6-atom unit cell): 1.9 min on 4 vCPUs (AMD EPYC).", "r²SCAN single point, 12 runs (6 atoms, 12×12×12 k-mesh, spin-polarised): 23 to 71 s each on 4 vCPUs (AMD EPYC), summing to 7.3 min.", "r²SCAN single point, 32 runs (12 atoms, 256 k-points, spin-polarised): 37 s to 2.3 min each on 16 vCPUs, summing to 37 min.", "Together these used 10 vCPU-hours."]}}